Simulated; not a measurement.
{"formula": "Sr2Pd4AuBi3", "space_group": "P-4m2", "property": "relaxed structure and formation energy", "method": {"name": "r²SCAN+rVV10", "program": "dft"}, "notes": ["A learned potential took the relaxation's first steps, and DFT finished it. No distortion of lower symmetry was looked for, except any that an order of spins or orbitals brings, so the crystal may be unstable against one.", "The hull is built from a list of measured and predicted phases of these elements, in the same method. Most of those were relaxed by a learned potential and then loosely by DFT, which in a few left the potential's cell as it was.", "In our tests the cohesive energies of 22 transition metals missed by 0.4 eV per atom on average, and a compound carries its elements' errors in proportion.", "Without spin–orbit coupling, which lowers free atoms of Tl, Pb, Bi and Po, the cohesive energy is too high.", "The states at the Fermi level are averaged over about 0.1 eV.", "A label such as Pd1 counts that element's sites, in the structure's order.", "Our list of phases has no other structure of this formula, so none was compared."], "structure": {"cell": {"a": 4.762, "c": 10.598}, "sites": [["Sr", "2g", 0, 0.5, 0.2531], ["Pd", "1a", 0, 0, 0], ["Pd", "1b", 0.5, 0.5, 0], ["Pd", "2g", 0, 0.5, 0.6212], ["Au", "1c", 0.5, 0.5, 0.5], ["Bi", "1d", 0, 0, 0.5], ["Bi", "2g", 0, 0.5, 0.8724]], "relaxed_in": "r²SCAN+rVV10", "before_relaxation": {"source": "a calculated one from the Alexandria database", "space_group": "P-4m2", "cell": {"a": 4.827, "c": 10.757}, "sites": [["Sr", "2g", 0, 0.5, 0.2542], ["Pd", "1a", 0, 0, 0], ["Pd", "1b", 0.5, 0.5, 0], ["Pd", "2g", 0, 0.5, 0.6237], ["Au", "1c", 0.5, 0.5, 0.5], ["Bi", "1d", 0, 0, 0.5], ["Bi", "2g", 0, 0.5, 0.8741]]}}, "values": {"formation_energy_eV_per_atom": -0.591, "energy_above_hull_meV_per_atom": 28, "cohesive_energy_eV_per_atom": 3.9, "band_gap_eV": 0.0, "states_at_fermi_level_per_eV_per_atom": 0.43, "unenhanced_sommerfeld_coefficient_mJ_per_K2_per_mol_of_atoms": 1.02, "density_g_per_cm3": 9.85, "volume_Å3_per_atom": 24.03, "magnetic_order": "none", "formation_energy_with_spin_orbit_eV_per_atom": -0.555, "band_gap_with_spin_orbit_eV": 0.0, "states_at_fermi_level_with_spin_orbit_per_eV_per_atom": 0.43, "dimensions_of_bonding": 3, "is_polar": false, "nearest_neighbours_Å": {"Pd–Bi": 2.66, "Pd–Au": 2.71, "Sr–Au": 3.54}, "neighbours": {"Sr": "2 Au at 3.54 Å, 6 Bi (2 at 3.54 and 4 at 3.62 Å) and 8 Pd (4 at 3.59 and 4 at 3.62 Å) [1 more Bi at 4.03 Å]", "Pd1 and Pd2": "4 Bi at 2.74 Å, 4 Pd at 3.37 Å and 4 Sr at 3.59 Å", "Pd3": "3 Bi (1 at 2.66 and 2 at 2.71 Å), 2 Au at 2.71 Å and 4 Sr at 3.62 Å", "Au": "4 Pd at 2.71 Å, 4 Bi at 3.37 Å and 4 Sr at 3.54 Å", "Bi1": "4 Pd at 2.71 Å, 4 Au at 3.37 Å and 4 Sr at 3.54 Å", "Bi2": "5 Pd (1 at 2.66 and 4 at 2.74 Å) and 4 Sr at 3.62 Å [1 more Sr at 4.03 Å]"}, "lowest_mixture_of_other_formulas": [{"formula": "SrPd2Bi2", "space_group": "P2_1/m", "share_of_atoms": 0.7, "formation_energy_eV_per_atom": -0.637, "structure_is_from": "the Materials Project"}, {"formula": "Sr2Pd5Au5", "space_group": "Pmmm", "share_of_atoms": 0.24, "formation_energy_eV_per_atom": -0.515, "structure_is_from": "Alexandria"}, {"formula": "SrPdBi", "space_group": "Pnma", "share_of_atoms": 0.06, "formation_energy_eV_per_atom": -0.833, "structure_is_by_analogy": true}], "energy_above_that_mixture_meV_per_atom": 28}, "notes_on_the_results": {"notes": ["The values with spin–orbit coupling rest on a further run, with no atom moved. All the others leave it out. In our tests on four compounds of Pb, formation energies lay 0.12 eV per atom below measured enthalpies on average without the coupling, and 0.03 below with it. The coupling's change in the states at the Fermi level is only rough, above all near a band's edge, since its tetrahedra aren't corrected for the bands' curvature.", "The formation energy is relative to fcc Sr (ferromagnetic in r²SCAN+rVV10, unlike the real metal; the moments lower that metal by about 8 meV per Sr atom), fcc Pd (ferromagnetic in r²SCAN+rVV10, unlike the real metal; the moments lower that metal by about 10 meV per Pd atom), fcc Au and rhombohedral Bi.", "No lower state came from starting with parallel or opposed spins."], "on_the_method": {"known_error": "On compounds with a large volume per atom in our tests, it missed measured formation enthalpies by 0.06 eV per atom and volumes by 1.7% on average. Its competing phases and elements may have used any of our builds. Put on one zero, their energies agreed within 0.13 meV per atom in nine of ten, but about one magnetic run in fifty ended in another state."}}, "run_times": {"relaxation_and_ground_state": ["The learned potential PET-MAD, first guess at the structure, which DFT may not use (10 atoms): 11 s on 4 vCPUs (AMD EPYC).", "r²SCAN+rVV10 single point, 7 runs (10 atoms): from 15 s (128 k-points, light settings) to 32 s (384 k-points) on 4 vCPUs (AMD EPYC), summing to 2.7 min.", "r²SCAN+rVV10 single point, 2 runs (20 atoms, 64 k-points, spin-polarised, light settings): 20 to 23 s each on 16 vCPUs (AMD EPYC).", "r²SCAN+rVV10 relaxation (10 atoms, 192 k-points, 6 steps): 18 s on 16 vCPUs (AMD EPYC).", "r²SCAN+rVV10 single point with band energies (10 atoms, 192 k-points, bands at 121 k-points): 24 s on 16 vCPUs (AMD EPYC).", "r²SCAN+rVV10 single point with density of states (10 atoms, 72 k-points, 576-point k-mesh for the density of states): 14 s on 16 vCPUs (AMD EPYC).", "r²SCAN+rVV10+SOC single point with density of states (10 atoms, 72 k-points, 576-point k-mesh for the density of states): 31 s on 16 vCPUs (AMD EPYC).", "Together these used 46 vCPU-minutes."]}}